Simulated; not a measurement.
{"formula": "V3Mn2Rh", "space_group": "P4/mmm", "property": "magnetic ground state among collinear orders", "method": {"name": "r²SCAN", "program": "dft", "known_error": "On metals of V to Ni other than oxides and halides in our tests, it told rightly whether a magnet has a net moment or is an antiferromagnet in 82 of 96, made strong magnets' net moments 14% too large on average, and gave moments to 13 of 22 that have no magnetic order. Its competing phases and elements may have used any of our builds. Put on one zero, their energies agreed within 0.13 meV per atom in nine of ten, but about one magnetic run in fifty ended in another state."}, "notes": ["The moments are spins alone, and a site's is that within a sphere whose radius is about 0.4 of its atom's shortest bond.", "A label such as V1 counts that element's sites, in the structure's order.", "The polarisation is averaged over about 0.1 eV.", "Moments that are too large can reverse the polarisation's sign, as they do in iron.", "In our tests r²SCAN made most magnetic metals' net moments too large, a few by over half. A weak moment can be several times too large, and even a large one may not be real.", "r²SCAN's large moments on V made several metals' volumes over 5% too large in our tests."], "caution": "Some of these results are doubtful; see the notes after them.", "structure": {"cell": {"a": 2.973, "c": 9.171}, "sites": [["V", "1a", 0, 0, 0], ["V", "2g", 0, 0, 0.3259], ["Mn", "2h", 0.5, 0.5, 0.1623], ["Rh", "1d", 0.5, 0.5, 0.5]], "relaxed_in": "r²SCAN", "starting_structure": "a calculated one from the Alexandria database"}, "values": {"magnetic_order": "ferrimagnetic", "kind_of_order_is_decided_in_this_method": true, "net_moment_μB_per_formula_unit": 0.72, "magnetisation_T": 0.1, "site_moments_μB": {"V1": 1.95, "V2": 1.77, "Mn": -2.83, "Rh": -0.11}, "spin_polarisation_at_fermi_level_percent": 8, "list_of_orders": [{"order": "the ground state's order (spins opposed in all of the Mn–V1 pairs at 2.58 Å, all of the Mn–V2 pairs at 2.58 Å, none of the V2–V2 pairs at 2.97 Å and none at 3.19 Å)", "energy_meV_per_magnetic_atom": 0}, {"order": "spins opposed in all of the Mn–V1 pairs at 2.58 Å, all of the Mn–V2 pairs at 2.58 Å, none of the V2–V2 pairs at 2.97 Å and all at 3.19 Å", "energy_meV_per_magnetic_atom": 43}, {"order": "spins opposed in all of the Mn–V2 pairs at 2.58 Å, none of the V2–V2 pairs at 2.97 Å and all at 3.19 Å (1.6 μB on only 2/3 of the V)", "energy_meV_per_magnetic_atom": 163}]}, "ground_state": {"method": "r²SCAN", "program": "dft", "energy_above_hull_meV_per_atom": 60}, "notes_on_the_results": {"notes": ["By their coarse meshes of k-points, the list's energies can be several meV off.", "Spins are opposed in all of the Mn–V1 pairs at 2.58 Å and in all of the Mn–V2 pairs at 2.58 Å.", "This is the lowest state found from 30 collinear starts. The list's distances and energies, per V or Mn atom, are from rougher runs with fewer k-points, on the structure relaxed from parallel spins. Some spins of a parallel start turned over by themselves, so there is no relaxed parallel state to compare with. The list leaves out further states, from +231 up."]}}